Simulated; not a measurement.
{"formula": "Ac2NiRhO6", "space_group": "P2_1/c", "property": "effective masses", "method": {"name": "r²SCAN+U without spin–orbit coupling or phonons, as the bare bands' conductivity masses, averaged over each edge's carriers at 300 K", "program": "The DFT code and BoltzTraP2 26.3.1"}, "notes": ["A carrier's mass is the harmonic mean over directions.", "The distance to the next band is the least at one k-point, among the states within 0.1 eV of the edge.", "Spin–orbit coupling on its heavy atoms can change the masses markedly.", "The moments are held in their order, which a real crystal may have lost at 300 K. Another order, even of nearly the same energy, can halve or double a heavy mass.", "Values are capped at 50 mₑ. A heavier mass is only rough, and the interpolation's noise can make it far too light.", "These masses can depend strongly on the U, and with the same U two codes differed by a quarter in one of our tests. Real carriers in such a crystal may hop as small polarons, which are left out.", "The remaining notes are on the crystal's structure and ground state.", "The magnetic orders were compared without spin–orbit coupling, which is strong on Rh, and can change which is lowest.", "r²SCAN+U can choose the wrong magnetic order, or give one to a crystal that really has none."], "caution": "Some of these results are doubtful; see the notes after them.", "values": {"electron_mass_mₑ": 15, "electron_masses_by_direction_mₑ": {"along b": 8.1, "at 19° from the normal to the bc plane": 14, "at 19° from c": "over 50"}, "electron_density_of_states_mass_mₑ": 14, "effective_density_of_conduction_states_at_300_K_per_cm3": 1.4e+21, "distance_to_the_next_conduction_band_of_its_spin_eV": 0.0, "hole_mass_mₑ": 9.5, "hole_masses_by_direction_mₑ": {"along b": 7.9, "along [10−1]": 8.3, "at 21° from the normal to the bc plane": 14}, "hole_density_of_states_mass_mₑ": 10, "effective_density_of_valence_states_at_300_K_per_cm3": 8.5e+20, "distance_to_the_next_valence_band_of_its_spin_eV": 0.0}, "structure": {"cell": {"a": 5.721, "b": 5.636, "c": 9.81, "beta": 126.02}, "sites": [["Ni", "2a", 0, 0, 0], ["Rh", "2d", 0.5, 0, 0.5], ["Ac", "4e", 0.2529, 0.02, 0.7492], ["O", "4e", 0.1926, 0.0028, 0.2537], ["O", "4e", 0.2626, 0.7262, 0.036], ["O", "4e", 0.3078, 0.2322, 0.0304]], "relaxed_in": "r²SCAN+U (U = 2.4 eV on Ni)", "starting_structure": "a calculated one from the Alexandria database"}, "ground_state": {"method": "r²SCAN+U", "program": "dft", "energy_above_hull_meV_per_atom": 0, "magnetic_order": "antiferromagnetic"}, "notes_on_the_results": {"notes": ["Electrons: 8.13 mₑ along b, 14.0 at 19° from the normal to the bc plane and 210 at 19° from c, with a harmonic mean of 15.1. Their density-of-states mass, with all bands and valleys, is 14.3 mₑ. Two bands of one spin meet at the edge, to within 5 meV.", "The gap of these bands, 0.26 eV, is well under HSE06's, 1.58, but HSE06 can overstate the gaps of such compounds, so either may be the nearer.", "The real crystal may be a metal, without these band edges.", "The magnetic cell is twice as large as the crystal's primitive cell. That folds the bands, so the next band can be the same one, brought from another wavevector.", "The remaining notes are on the crystal's structure and ground state.", "In its magnetic order, a distortion shifts atoms by up to 0.01 Å, which is averaged out in the structure that is given.", "The ground state's band edges weren't searched for again with spin–orbit coupling, so its gap with that may be too wide.", "The crystal has moments on Rh, which has no U, and in our tests on such compounds so narrow a gap in r²SCAN+U was typically a seventh of HSE06's."], "on_the_method": {"known_error": "We have no test on magnets or on bands as narrow as its electrons' and holes', whose masses depend strongly on the functional and the U, and whose real carriers often hop as small polarons."}}, "run_times": {"this_property": ["r²SCAN+U single point with band energies, 8 runs (40 atoms, 180 k-points, spin-polarised): from 8.4 min (bands at 1 k-point) to 24 min (bands at 160 k-points) on 16 vCPUs, summing to 1.9 h.", "BoltzTraP2, band interpolation and Boltzmann transport (40 atoms, 20 bands, 312 irreducible k-points): 6 s on 4 vCPUs (Intel Xeon).", "Together these used 31 vCPU-hours."]}}